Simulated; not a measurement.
{"formula": "RbCu2VS4", "space_group": "Ama2", "property": "relaxed structure and ground state", "method": {"name": "r²SCAN", "program": "ABINIT 10.8.3", "in_general": "The crystal is relaxed with density functional theory in ABINIT, a plane-wave PAW code, using r²SCAN, a meta-GGA functional, with spin. DFT starts from a learned potential's guess (PET-MAD or PET-OMat) where that lies near the starting structure, and from the starting structure too where the guess goes far. A few collinear magnetic orders are tried wherever a moment survives, and the relaxation keeps the starting symmetry unless such an order lowers it. All this is at 0 K, for perfectly ordered crystals, without zero-point energy, spin–orbit coupling, a Hubbard U or long-range dispersion forces. ABINIT's PAW files are the JTH set, which was made with PBE."}, "structure": {"cell": {"a": 7.42, "b": 18.442, "c": 5.402}, "sites": [["Rb", "4b", 0.25, 0.1825, 0], ["Cu", "4a", 0, 0, 0.263], ["Cu", "4b", 0.25, 0.396, 0.2467], ["V", "4b", 0.25, 0.3934, 0.7472], ["S", "4b", 0.25, 0.2993, 0.5098], ["S", "4b", 0.25, 0.4926, 0.514], ["S", "8c", 0.0097, 0.3944, 0.9819]], "relaxed_in": "r²SCAN", "starting_structure": "a measured one from the Crystallography Open Database", "before_relaxation": {"space_group": "Ama2", "cell": {"a": 7.382, "b": 18.187, "c": 5.413}, "sites": [["Rb", "4b", 0.25, 0.1822, 0], ["Cu", "4a", 0, 0, 0.2703], ["Cu", "4b", 0.25, 0.3943, 0.2479], ["V", "4b", 0.25, 0.3911, 0.7486], ["S", "4b", 0.25, 0.296, 0.5118], ["S", "4b", 0.25, 0.4924, 0.5159], ["S", "8c", 0.0076, 0.3908, 0.9807]]}}, "values": {"volume_Å3_per_atom": 23.1, "density_g_per_cm3": 3.52, "formation_energy_eV_per_atom": -0.984, "band_gap_eV": 1.27, "least_direct_gap_eV": 1.38, "magnetic_order": "none"}, "measured": ["Measured at an unlisted temperature: a = 7.382 Å, b = 18.187 Å and c = 5.413 Å (Tillinski et al., Acta Crystallographica C, 2001; COD 2011900). The relaxed volume is 1.7% larger. In the measured cell, the relaxed fractional coordinates put every atom within 0.07 Å of its measured place."], "notes_on_the_results": {"notes": ["Relaxed RbCu₂VS₄: space group Ama2, 16 atoms in the primitive cell, 23.10 Å³ per atom, 3.52 g/cm³", "Neighbours: Rb has 9 S at 3.41 to 3.73 Å [2 more S at 4.30 Å]. Cu1 and Cu2 have 4 S at 2.28 to 2.30 Å and 2 V at 2.70 Å [CuS₄ tetrahedron, angles 102 to 118°]. V has 4 S (1 at 2.16, 2 at 2.19 and 1 at 2.22 Å) and 4 Cu at 2.70 Å [VS₄ tetrahedron]. S1 has 1 V at 2.16 Å, 1 Cu at 2.28 Å (V–S–Cu 75°) and 4 Rb (1 at 3.41, 1 at 3.50 and 2 at 3.73 Å). S2 has 1 V at 2.22 Å, 3 Cu (1 at 2.29 and 2 at 2.30 Å) and 1 Rb at 3.50 Å. S3 has 1 V at 2.19 Å, 2 Cu at 2.28 and 2.29 Å and 2 Rb at 3.54 and 3.68 Å. The shortest Cu–Cu distance is 3.71 Å.", "Formation energy: −0.984 eV per atom, from bcc Rb (space group Im-3m), fcc Cu (space group Fm-3m), bcc V (space group Im-3m) and orthorhombic S₈ (space group Fddd).", "Magnetism: no moments survive from a start with parallel spins.", "Band gap (r²SCAN): 1.27 eV, indirect, from the zone-boundary point k = (0, 0.5, 0.5) to Γ. The least direct gap is 1.38 eV, at the zone-boundary point k = (0, 0.5, 0.5). Here k is in the reciprocal axes of the conventional cell."]}, "run_times": {"this_calculation": ["ABINIT, r²SCAN single point, 2 runs (16 atoms): 8.6 min (60 k-points) and 12 min (20 k-points, spin-polarised, light settings) on 16 vCPUs (Intel Xeon).", "The learned potential PET-OMat, finite-difference Hessian to precondition DFT's relaxation (16 atoms): 12 s on 4 vCPUs (AMD EPYC).", "ABINIT, r²SCAN relaxation (16 atoms, 20 k-points, 3 steps): 15 min on 16 vCPUs (Intel Xeon).", "ABINIT, r²SCAN single point with band energies (16 atoms, 36 k-points, bands at 93 k-points): 21 min on 16 vCPUs (AMD EPYC).", "Together these used 15 vCPU-hours."]}}